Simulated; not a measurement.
{"formula": "La2CoPt", "space_group": "Amm2", "property": "magnetocrystalline anisotropy and orbital moments", "method": {"name": "r²SCAN with spin–orbit coupling, in the projected form, by second variation, summed by tetrahedra", "program": "dft", "known_error": "On 20 ferromagnetic metals in our tests, given their measured structures and orders, it had the measured easy direction for 16 and the anisotropy constant within a factor of two for 10, but another order can reverse its sign. r²SCAN has no unique form for spins that can tilt. On 60 random magnets with small cells, in the DFT code but with smearing, older PAW data and coarser k-meshes, the spin–orbit part in its multicollinear form, which we trust less, differed from the projected form's by a median of 21%, and had the other sign for 6. In the projected form, second variation came within 10% of self-consistent runs for 56 of the 58 of those that had both."}, "notes": ["With so heavy an element, second variation can be a third off a self-consistent result.", "The anisotropy is for 0 K, and includes the dipolar energy. We haven't tested the orbital moments against measurements.", "An element's sites are numbered as they come in the structure.", "The remaining notes are on the crystal's structure and ground state.", "r²SCAN puts the magnetic metals Cr, Fe and Co too low in energy beside many of their compounds, so one that has been made can seem unstable, most of all where that element is among its competing phases.", "r²SCAN can give a metal moments that are too large, or that the real one lacks, and can choose the wrong order."], "structure": {"cell": {"a": 4.495, "b": 3.959, "c": 10.876}, "sites": [["La", "2a", 0, 0, 0], ["La", "2b", 0.5, 0, 0.2802], ["Co", "2a", 0, 0, 0.7265], ["Pt", "2b", 0.5, 0, 0.5662]], "relaxed_in": "r²SCAN", "starting_structure": "a calculated one from the Open Quantum Materials Database"}, "values": {"anisotropy_constant_MJ_per_m3": 0.3, "anisotropy_energy_meV_per_magnetic_atom": 0.18, "easy_axis": "c", "hard_axis": "b", "direction_is_clear_of_the_k_point_error": true, "orbital_moments_μB": {"spins along c": {"La1": 0.015, "Co": 0.077}, "spins along a": {"La1": 0.003, "Co": 0.076}}}, "ground_state": {"method": "r²SCAN", "program": "dft", "energy_above_hull_meV_per_atom": 132, "magnetic_order": "antiferromagnetic"}, "notes_on_the_results": {"notes": ["In the calculated order, spins are parallel out to 3.96 Å, and opposed in all of the Co–Co pairs at 4.49 Å and in all at 5.79 Å. The real crystal's pattern can be another.", "Spin–orbit coupling is added to the collinear state by second variation. In r²SCAN the spin moments within atomic spheres are La1 ±0.06, Co ±1.40 μB.", "The easiest direction is c. Spins along a cost 0.184 meV per magnetic atom more, and along b, the hardest, 1.906. The barrier between the first two is K = 0.304 MJ/m³, to within about 0.054 from the k-points and how they are summed.", "In meV per magnetic atom, the energy along a less that along c is made of +0.220 from spin–orbit coupling in second variation with smearing, −0.037 from removing the smearing and +0.000 from the dipolar fields between the atoms (without a sample's shape). Half the change in each element's spin–orbit energy is La +0.035, Co −0.073, Pt +0.283. That splits what two elements cause together equally between them, and would add up to the first part if second order were exact.", "Orbital moments are means over a site's atoms, projected on orthogonalised (Löwdin) atomic orbitals, in second variation, and positive where parallel to the atom's spin.", "The dipolar part is summed over the spin density of the run without spin–orbit coupling. It leaves out each atom's field on itself, taking an atom to be all the points that lie nearest to it.", "In its projected form, r²SCAN sees the spin density only along the direction that is being tested, so a tilt of the spins away from that direction has no exchange field.", "The finest k-mesh has 8,100 points. The directions' energies are summed on it by tetrahedra, which have no smearing but converge more slowly with the k-mesh. The density, the spin and orbital moments and the elements' shares have a Gaussian smearing of 0.1 eV. The PAW data and the cutoff, of 627 eV, are the defaults of the DFT code."]}, "run_times": {"this_property": ["r²SCAN single point (8 atoms, 300 k-points, spin-polarised): 1.9 min on 8 vCPUs (Intel Xeon).", "NumPy and SciPy, dipolar sum over the spin density: 7 s on 8 vCPUs (Intel Xeon).", "r²SCAN single point with force-theorem magnetic anisotropy, continued from the converged state, 2 runs (8 atoms, 300 k-points, spin-polarised): 15 min (2,400-point k-mesh for the non-self-consistent bands) and 33 min (8,100-point k-mesh for the non-self-consistent bands) on 8 vCPUs (Intel Xeon).", "Together these used 6.6 vCPU-hours."]}}